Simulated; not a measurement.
{"formula": "Nb2Co3Pt4", "space_group": "C2/m", "property": "a calculation that gave no result", "of": {"calculation": "magnetocrystalline anisotropy", "settings": {"functional": "r2SCAN", "self-consistent": false}}, "method": {"name": "magnetocrystalline anisotropy, for the crystal as relaxed in r²SCAN", "program": "dft"}, "notes": ["The remaining notes are on the crystal's structure and ground state.", "r²SCAN puts the magnetic metals Cr, Fe and Co too low in energy beside many of their compounds, so one that has been made can seem unstable, most of all where that element is among its competing phases.", "r²SCAN can give a metal moments that are too large, or that the real one lacks, and can choose the wrong order."], "structure": {"cell": {"a": 8.727, "b": 3.968, "c": 8.069, "beta": 111.74}, "sites": [["Nb", "4i", 0.3224, 0, 0.7667], ["Co", "2a", 0, 0, 0], ["Co", "4i", 0.3467, 0, 0.445], ["Pt", "4i", 0.0185, 0, 0.3366], ["Pt", "4i", 0.3363, 0, 0.1116]], "relaxed_in": "r²SCAN", "starting_structure": "a calculated one from the Alexandria database"}, "ground_state": {"method": "r²SCAN", "program": "dft", "energy_above_hull_meV_per_atom": 69, "magnetic_order": "ferromagnetic"}, "notes_on_the_results": {"notes": ["The anisotropy is not settled, since the spins' response to spin–orbit coupling comes out unstable. An unstable response may be the method's fault, or the calculated collinear order may be no minimum."]}, "run_times": {"this_calculation": ["r²SCAN single point with force-theorem magnetic anisotropy, stopped by an error, 3 runs (9 atoms, 300 k-points, spin-polarised): 96 s to 2.4 min each on 16 vCPUs, summing to 6.4 min."]}}